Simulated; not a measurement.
{"formula": "Cs2CeThSe4", "space_group": "P2/m", "property": "relaxed structure and formation energy", "method": {"name": "r²SCAN+rVV10", "program": "our DFT code"}, "notes": ["A learned potential took the relaxation's first steps, and DFT finished it. No distortion of lower symmetry was looked for, except any that an order of spins or orbitals brings, so the crystal may be unstable against one.", "The values with spin–orbit coupling rest on a further run, with no atom moved and the spins started along c. All the others leave it out. In our tests on ThN and ThTe, the coupling raised the formation energy by 0.01 eV per atom in our DFT code, but by 0.06 and 0.03 in VASP.", "The hull is built from a list of measured and predicted phases of these elements, in the same method. Most of those were relaxed by a learned potential and then loosely by DFT, which in a few left the potential's cell as it was.", "In our tests the cohesive energies of Th to Cm missed by up to 1 eV per atom.", "The states at the Fermi level are averaged over about 0.1 eV.", "A label such as Cs1 counts that element's sites, in the structure's order.", "The formation energy is relative to bcc Cs, fcc Ce, fcc Th and trigonal Se.", "Our list of phases has no other structure of this formula, so none was compared.", "r²SCAN leaves the 4f electron of trivalent Ce at the Fermi level, which can make an insulator a metal. A partly filled 4f shell has several states in r²SCAN, and a calculation can end in one that is up to 0.1 eV per atom above the lowest.", "Thorium has no stable isotope, so this crystal is radioactive.", "r²SCAN+rVV10 can give a metal moments that are too large, or that the real one lacks, and can choose the wrong order.", "The moment on Ce is the spin alone, without the orbital moment, which opposes the spin and is usually larger."], "caution": "Some of these results are doubtful; see the notes after them.", "structure": {"cell": {"a": 7.525, "b": 4.338, "c": 8.731, "beta": 106.65}, "sites": [["Cs", "1a", 0, 0, 0], ["Cs", "1e", 0.5, 0.5, 0], ["Ce", "1f", 0, 0.5, 0.5], ["Th", "1g", 0.5, 0, 0.5], ["Se", "2m", 0.2392, 0, 0.6944], ["Se", "2n", 0.2744, 0.5, 0.3055]], "relaxed_in": "r²SCAN+rVV10", "before_relaxation": {"source": "a calculated one from the Alexandria database", "space_group": "P2/m", "cell": {"a": 7.579, "b": 4.376, "c": 8.814, "beta": 106.62}, "sites": [["Cs", "1a", 0, 0, 0], ["Cs", "1e", 0.5, 0.5, 0], ["Ce", "1f", 0, 0.5, 0.5], ["Th", "1g", 0.5, 0, 0.5], ["Se", "2m", 0.2371, 0, 0.692], ["Se", "2n", 0.275, 0.5, 0.308]]}}, "values": {"formation_energy_eV_per_atom": -1.9, "energy_above_hull_meV_per_atom": 16, "cohesive_energy_eV_per_atom": 4.78, "band_gap_eV": 0.0, "states_at_fermi_level_per_eV_per_atom": 0.72, "unenhanced_sommerfeld_coefficient_mJ_per_K2_per_mol_of_atoms": 1.7, "density_g_per_cm3": 5.8, "volume_Å3_per_atom": 34.13, "magnetic_order": "antiferromagnetic", "kind_of_order_is_decided_in_this_method": false, "net_moment_μB_per_formula_unit": 0.0, "formation_energy_with_spin_orbit_eV_per_atom": -1.899, "band_gap_with_spin_orbit_eV": 0.0, "states_at_fermi_level_with_spin_orbit_per_eV_per_atom": 0.7, "dimensions_of_bonding": 3, "is_polar": false, "nearest_neighbours_Å": {"Th–Se": 2.94, "Ce–Se": 3.01, "Cs–Se": 3.55}, "neighbours": {"Cs1": "6 Se (4 at 3.60 and 2 at 3.62 Å) [CsSe₆ octahedron, angles 74 to 106°]", "Cs2": "6 Se (2 at 3.55 and 4 at 3.56 Å)", "Ce": "6 Se (4 at 3.01 and 2 at 3.03 Å) [CeSe₆ octahedron, angles 86 to 94°]", "Th": "6 Se (2 at 2.94 and 4 at 2.97 Å) [ThSe₆ octahedron, angles 86 to 94°]", "Se1": "1 Th at 2.94 Å, 2 Ce at 3.01 Å and 3 Cs (2 at 3.56 and 1 at 3.62 Å)", "Se2": "2 Th at 2.97 Å, 1 Ce at 3.03 Å and 3 Cs (1 at 3.55 and 2 at 3.60 Å)"}, "lowest_mixture_of_other_formulas": [{"formula": "CsCeSe2", "space_group": "R-3m", "share_of_atoms": 0.5, "formation_energy_eV_per_atom": -2.023, "structure_is_by_analogy": true}, {"formula": "Cs2ThSe3", "space_group": "C2/m", "share_of_atoms": 0.3, "formation_energy_eV_per_atom": -1.822, "structure_is_from": "Alexandria"}, {"formula": "CsTh3Se4", "space_group": "P6_3/mmc", "share_of_atoms": 0.2, "formation_energy_eV_per_atom": -1.79, "structure_is_by_analogy": true}], "energy_above_that_mixture_meV_per_atom": 16}, "notes_on_the_results": {"notes": ["Through its 6 Se, Ce shares edges with 2 Ce and 4 Th. Through its 6 Se, Th shares edges with 4 Ce and 2 Th. That count leaves out Cs.", "The magnetic order is undecided, since the lowest states are too close to rank with confidence."], "on_the_method": {"known_error": "On compounds with a large volume per atom in our tests, it missed measured formation enthalpies by 0.06 eV per atom and volumes by 1.7% on average. Its competing phases and elements may have used any of our builds. Put on one zero, their energies agreed within 0.13 meV per atom in nine of ten, but about one magnetic run in fifty ended in another state."}}, "run_times": {"relaxation_and_ground_state": ["The learned potential PET-MAD, first guess at the structure, which DFT may not use (8 atoms): 15 s on 4 vCPUs (AMD EPYC).", "Our DFT code, r²SCAN+rVV10 single point (8 atoms, 36 k-points, spin-polarised): 3.0 min on 4 vCPUs (Intel Xeon).", "Our DFT code, r²SCAN+rVV10 single point, 15 runs (spin-polarised): from 41 s (8 atoms, 168 k-points, light settings) to 5.3 min (8 atoms, 320 k-points) on 16 vCPUs (Intel Xeon), summing to 24 min.", "Our DFT code, r²SCAN+rVV10 relaxation (8 atoms, 140 k-points, spin-polarised, 6 steps): 3.1 min on 16 vCPUs (Intel Xeon).", "Our DFT code, r²SCAN+rVV10 single point (8 atoms, 168 k-points, light settings): 28 s on 4 vCPUs (Intel Xeon).", "Our DFT code, r²SCAN+rVV10 single point with band energies (16 atoms, 160 k-points, bands at 146 k-points, spin-polarised): 3.8 min on 16 vCPUs (Intel Xeon).", "Our DFT code, r²SCAN+rVV10 single point with density of states (16 atoms, 40 k-points, 320-point k-mesh for the density of states, spin-polarised): 2.9 min on 16 vCPUs (Intel Xeon).", "Our DFT code, r²SCAN+rVV10+SOC single point with density of states (16 atoms, 40 k-points, 320-point k-mesh for the density of states): 24 min on 16 vCPUs (Intel Xeon).", "Together these used 15 vCPU-hours."]}}